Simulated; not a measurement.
{"formula": "Cs2RbAu3", "space_group": "P4/mmm", "property": "refractive index and optical absorption", "method": {"name": "r²SCAN by independent particles, moved to HSE06's gap, without excitons, local fields, phonons or spin–orbit coupling", "program": "dft", "known_error": "In our tests on 54 crystals with direct gaps over 1.2 eV, it missed the refractive index measured below the gap by 3% on average, while Abbe numbers were about a quarter too high, and absorption near the edge was often only half the measured."}, "notes": ["The remaining notes are on the crystal's structure and ground state.", "In an intermetallic compound, boride, carbide or silicide of a transition metal, the gap in r²SCAN can be too wide as well as too narrow."], "caution": "Some of these results are doubtful; see the notes after them.", "values": {"refractive_index_at_long_wavelengths": 2.48, "electronic_permittivity": 6.14, "refractive_index_at_589_nm": 3.11, "refractive_index_at_589_nm_by_polarisation": {"across c": 3.08, "along c": 3.17}, "birefringence_at_long_wavelengths": 0.031, "birefringence_at_589_nm": 0.088, "abbe_number": null, "onset_of_direct_absorption_at_1_per_μm_eV": 1.78, "onset_above_band_gap_eV": 0.93, "onset_of_direct_absorption_at_10_per_μm_eV": 2.22, "direct_absorption_at_589_nm_per_μm": 5.6, "efficiency_of_an_ideal_solar_cell_0.5_μm_thick_by_direct_absorption_percent": 9.9}, "structure": {"cell": {"a": 4.218, "c": 12.606}, "sites": [["Cs", "2g", 0, 0, 0.3281], ["Rb", "1a", 0, 0, 0], ["Au", "1d", 0.5, 0.5, 0.5], ["Au", "2h", 0.5, 0.5, 0.1524]], "relaxed_in": "r²SCAN", "starting_structure": "a calculated one from the Alexandria database"}, "ground_state": {"method": "r²SCAN", "program": "dft", "energy_above_hull_meV_per_atom": 13, "magnetic_order": "none"}, "notes_on_the_results": {"notes": ["Every transition is moved down by 0.08 eV, which makes the least direct gap 1.74 eV, as in HSE06. The band gap in HSE06 is 0.85 eV, and without phonons nothing is absorbed between the two.", "The transition across r²SCAN's least direct gap, at A, is allowed: its Kane energy 2|p|²/m is 3.98 eV, as a mean over polarisations (0.00 across c and 12 along c). Another strong transition lies only 0.03 eV higher, and isn't counted.", "The polarisations' onsets lie close together: their spread, from where one reaches 1 per μm to where all do, is 0.03 eV.", "Up to 9 eV, the mean ε₂, smoothed by 0.1 eV, has peaks of 9.3 at 3.7 eV and 2.4 at 7.4 eV.", "Light of 589 nm lies above the direct gap, so the index there is the real part of a complex one, which we haven't tested and which can change fast with the wavelength. The mean index rises by 0.0840 from 656 to 486 nm, for an Abbe number of 25.2, which doesn't count, since the crystal absorbs at or near those wavelengths.", "Sunlight (AM1.5G) offers 52.3 mA/cm² above the band gap of 0.85 eV, of which a film 500 nm thick on a mirror, with no reflection at its front, absorbs 20.0 by direct transitions. With only the radiative loss of a perfect absorber with that gap, a film's efficiency would be 9.9%. With so indirect a gap a real film also absorbs with a phonon's help, as silicon does, and could be far more efficient.", "Spin–orbit coupling, which is left out, narrows the least direct gap by 0.36 eV, and may move the onsets by as much. The absorption at 589 nm could then be much stronger. A solar cell's efficiency could be far from this one.", "The onsets share the error of HSE06's gap. In our tests on 27 semiconductors to which it gave under 1 eV, HSE06 missed the measured gap by 0.2 eV on average."]}, "run_times": {"this_property": ["HSE06 single point with band energies (6 atoms, 147 k-points, bands at 4 k-points): 27 s on 16 vCPUs (Intel Xeon).", "r²SCAN single point with independent-particle optics (6 atoms, 100 k-points, 50-point k-mesh for the optics, 81 bands, k·p interpolation between the k-points): 30 s on 4 vCPUs (Intel Xeon).", "r²SCAN single point with independent-particle optics (6 atoms, 100 k-points, 1 k-point for the optics, 14 empty bands): 10 s on 4 vCPUs (Intel Xeon).", "Together these used 9.9 vCPU-minutes."]}}